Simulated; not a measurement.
{"title": "Diffusion of Ga through Os, by vacancies", "series": ["Ga in elemental metals, on the host's site", "Guests in Os, on the host's site"], "method": "Plane-wave PAW DFT in our DFT code, in a neutral periodic cell of the ideal crystal, of fixed size, at 0 K, with no zero-point energy or spin–orbit coupling. The learned potential PET-OMat-S 1.0 proposed starting structures, and gives none of the values. r²SCAN relaxed them with quicker settings: a 3×3×2 k-mesh, a smearing of 0.2 eV, coarser grids, larger cores for a host's late metals, and plane waves that fade out around 390 eV. r²SCAN's energies are single points at those structures, on a 6×6×5 mesh (interpolated from a coarser one) with that cutoff at 570 eV and a search for lower electronic and magnetic states, and are extrapolated from a smearing of 0.1 eV to none. PBEsol, RPBE and optB86b-vdW gave single points on the coarse mesh, with spin only where r²SCAN has moments and with those structures stretched to each one's own lattice, and take r²SCAN's correction for the mesh.", "search": "The potential found 7 forms and tried 28 paths between them. r²SCAN then made 8 relaxations, screened the saddles that could matter by single points, and made 7 climbing-image elastic bands, from bent starts. No saddle's vibrations were calculated. The search allows one vacancy, within 4.9 Å of the guest, and at most one host atom on a wrong site, so it leaves out clusters of vacancies. This is diffusion through the perfect lattice, while in a real film grain boundaries are often much faster.", "definitions": "The migration barrier is the highest saddle of the lowest path found on which the guest can travel without end, over the defect's lowest form. The pair has to travel as a whole, so the vacancy must also get round the guest, or leave it and come back. A binding energy is positive where the two attract. The activation energies are the highest saddle over the lone guest on its site, with and without the cost of making the vacancy, and hold at low temperature while few guests are paired. But where a vacancy costs less than the binding energy, most guests on these sites are paired in equilibrium, so the one with equilibrium vacancies counts from the pair, and equals the migration barrier. Clusters aren't allowed for. A guest that prefers another sort of site has to pay that difference too. A removed host atom joins the host. A relaxation volume is by how much the defect would swell the crystal at a fixed shape (which the bulk modulus also assumes), and directions are on the conventional cell's three axes.", "known_errors": "Against measurements, the main method's activation energies were 7% off on average (0.23 eV, and at worst 32% too low, for Pt in Pt) for self-diffusion in 9 metals, and 6% off on average (0.22 eV, and at worst 17% too high, for Al in Zr) for 14 solutes in Ni, W, Ti and Zr. Differences between guests in one host were off by 0.28 eV, which is 74% of their mean size, and 10 of the 11 over 0.3 eV had the right sign. That misses our mark for the differences. The barrier wasn't checked apart from the other terms. In tests, a final mesh 1.6 times as dense moved 9 barriers by 0.01 eV on average (0.4% of their size, and 0.03 eV at most), and 21 vacancies' formation energies by 0.03 eV on average (1.4% of their size, and 0.13 eV at most). Cells of twice the size moved 14 barriers by 0.09 eV on average (3.0% of their size, and 0.39 eV at most), and 12 vacancies' formation energies by 0.07 eV on average (2.3% of their size, and 0.29 eV at most). VASP in our DFT code's place moved 7 barriers by 0.01 eV on average (0.3% of their size, and 0.02 eV at most), and 4 vacancies' formation energies by 0.01 eV on average (0.3% of their size, and 0.02 eV at most). The search can miss a lower path or form. Of 53 routes that a test searched again, twice as hard and with other potentials, 4 ended with a saddle or a resting form over 0.1 eV lower, and 2 with one that much higher, by up to 23% of the barrier. Binding energies are less sure in proportion. The denser mesh moved 7 of them by 0.03 eV on average (9% of their size, and 0.06 eV at most), and the larger cells moved 10 by 0.04 eV (10%, and 0.14 eV at most).", "host": {"name": "Os", "structure": "hexagonal close-packed", "space_group": "P6_3/mmc (194)", "r²SCAN lattice constants, Å": [2.738, 2.738, 4.318], "r²SCAN bulk modulus, GPa": 427, "supercell": "96 sites, at least 10.95 Å from their images"}, "values": {"migration barrier, eV": {"r²SCAN": 3.08, "PBEsol": 3.11, "RPBE": 2.9, "optB86b-vdW": 2.95}, "vacancy's formation energy, eV": {"r²SCAN": 3.27, "PBEsol": 3.48, "RPBE": 3.08, "optB86b-vdW": 3.31}, "activation energy with equilibrium vacancies, eV": {"r²SCAN": 5.79, "PBEsol": 6.03, "RPBE": 5.45, "optB86b-vdW": 5.73}, "binding energy of the lowest pair, eV": {"r²SCAN": 0.56, "PBEsol": 0.56, "RPBE": 0.53, "optB86b-vdW": 0.53}, "activation energy at a fixed concentration of vacancies, eV": {"r²SCAN": 2.52, "PBEsol": 2.55, "RPBE": 2.37, "optB86b-vdW": 2.42}, "r²SCAN binding energy of a pair 4.71 Å apart, partly with the quicker settings, eV": 0.04, "the path's highest hop that moves the guest": {"in which": "the guest moves 2.42 Å", "its top over the lowest pair, eV": {"r²SCAN": 0.58, "PBEsol": 0.61, "RPBE": 0.53, "optB86b-vdW": 0.55}}, "directions": "That barrier is for travel within the (0 0 1) plane or any equivalent. A vacancy that goes further than 4.9 Å from the guest wasn't tried, and might open more directions at that barrier.", "migration barrier in all three dimensions (an upper bound), eV": {"r²SCAN": 3.16, "PBEsol": 3.2, "RPBE": 2.98, "optB86b-vdW": 3.03}, "agreement": "r²SCAN, PBEsol, RPBE and optB86b-vdW put the migration barrier from 2.90 to 3.11 eV, a spread of 7% of r²SCAN's value."}, "rates": {"about": "Each is log₁₀ of a rate in s⁻¹, as ν exp(−E/kT) with that functional's energy. ν is 3.3 THz, the frequency in a sine-shaped well of the limiting hop's r²SCAN height, length and mass. That leaves out the entropy and the number of equivalent hops, which can add two or more decades, and an error of 0.1 eV is 0.75 decades at 400 °C.", "one pair's passages over the highest saddle": {"100 °C": {"r²SCAN": -29.0, "PBEsol": -29.6, "RPBE": -26.6, "optB86b-vdW": -27.4}, "400 °C": {"r²SCAN": -10.5, "PBEsol": -10.8, "RPBE": -9.2, "optB86b-vdW": -9.6}, "800 °C": {"r²SCAN": -1.9, "PBEsol": -2.1, "RPBE": -1.1, "optB86b-vdW": -1.4}}, "one guest atom's, with equilibrium vacancies": {"100 °C": {"r²SCAN": -65.7, "PBEsol": -69.0, "RPBE": -61.0, "optB86b-vdW": -64.9}, "400 °C": {"r²SCAN": -30.9, "PBEsol": -32.7, "RPBE": -28.3, "optB86b-vdW": -30.4}, "800 °C": {"r²SCAN": -14.7, "PBEsol": -15.8, "RPBE": -13.1, "optB86b-vdW": -14.4}}}, "the lowest form, in r²SCAN": {"form": "The guest is on a site of Os, 0.13 Å from its centre. Empty site: Os (2.5 Å from the guest).", "guest's nearest atoms' distances, Å": {"Os": [2.65, 2.65, 2.68, 2.68, 2.75, 2.75, 2.75, 2.79, 2.79, 2.84, 2.84]}, "guest's Bader charge, e": 0.61, "guest's Bader volume, Å³": 11.2, "guest's moment, μB": 0.0, "relaxation volume, Å³": -3.5, "atoms around the guest (x y z from it, Å)": "Os -1.44 -0.74 2.10; Os -0.08 1.61 2.10; Os 1.32 -2.33 -0.10; Os 2.68 0.02 -0.10; Os 1.30 -0.75 -2.30; Os -1.43 -2.34 -0.08; Os 1.31 2.41 -0.08; Os -0.08 1.62 -2.28; Os -1.44 -0.74 -2.28; Os -1.46 2.43 -0.10; Os -2.84 0.05 -0.10"}, "the highest saddle, in r²SCAN": {"on a hop in which": "an atom of Os moves 2.73 Å", "that atom's nearest atoms' distances, Å": {"Os": [2.44, 2.51, 2.52, 2.85, 2.85, 2.87, 2.87], "Ga": [2.45]}, "guest's nearest atoms' distances, Å": {"Os": [2.45, 2.57, 2.64, 2.64, 2.7, 2.7, 2.74, 2.74, 2.76, 2.82, 2.82]}, "guest's Bader charge, e": 0.59, "guest's Bader volume, Å³": 10.3, "guest's moment, μB": 0.0, "relaxation volume, Å³": -1.2, "atoms around the guest (x y z from it, Å)": "Os 0.00 -1.02 2.23; Os 0.00 1.52 -2.08; Os -1.37 -0.90 -2.07; Os 1.37 -0.90 -2.07; Os -1.39 2.30 0.15; Os 1.39 2.30 0.15; Os 2.74 -0.12 0.14; Os -2.74 -0.12 0.14; Os 0.00 1.50 2.32; Os 1.35 -2.47 0.19; Os -1.35 -2.47 0.19"}, "path": {"about": "Energies here are r²SCAN's with the quicker settings, over form A, which is the lowest with the final ones. These hops can be repeated without end, and each round advances the guest by 1.37 Å along [0 1 0] on average.", "forms": {"A": {"energy, eV": 0.0, "form": "The guest is on a site of Os, 0.13 Å from its centre. Empty site: Os (2.5 Å from the guest)."}}, "hops": [{"from": "A", "to": "A", "in which": "an atom of Os moves 2.73 Å", "top, eV": 3.13}, {"from": "A", "to": "A", "in which": "the guest moves 2.42 Å", "top, eV": 0.59}]}, "run_times": ["r²SCAN relaxation of the perfect supercell, in our DFT code (96 atoms): 90 s on 16 vCPUs (AMD EPYC).", "r²SCAN single points at the full cutoff, on the fine mesh with a search for lower electronic states, and on the coarse mesh, in our DFT code, 2 runs (95 to 96 atoms): 1,422 to 1,762 s each on 16 vCPUs (AMD EPYC).", "single points in PBEsol, RPBE, optB86b-vdW, in our DFT code, 2 runs (95 to 96 atoms): 238 to 382 s each on 8 vCPUs (AMD EPYC).", "relaxations of a reference crystal or molecule in each functional, in our DFT code, 4 runs (2 to 8 atoms): 12 to 117 s each on 8 vCPUs (AMD EPYC, AMD EPYC 9755).", "a search for forms and paths with the learned potential PET-OMat-S 1.0, which only proposes structures (95 atoms): 174 s on 8 vCPUs (AMD EPYC).", "a stretch of the search for the lowest path, which is many r²SCAN relaxations and elastic bands, in our DFT code (95 atoms): 142 s on one H100.", "r²SCAN single points at the full cutoff, on the fine mesh with a search for lower electronic states, and on the coarse mesh, in our DFT code, 7 runs (95 to 96 atoms): 40 to 67 s each on one H100.", "single points in PBEsol, RPBE, optB86b-vdW, in our DFT code, 2 runs (95 to 96 atoms): 14 to 90 s each on one H100.", "a search for single sites' forms with the learned potential PET-OMat-S 1.0, which only proposes structures, 2 runs (95 to 96 atoms): 39 to 122 s each on 4 vCPUs (AMD EPYC).", "r²SCAN relaxations of one site, in our DFT code, 2 runs (95 to 96 atoms): 135 to 149 s each on 8 vCPUs (AMD EPYC, AMD EPYC 9755)."]}